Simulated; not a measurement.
{"formula": "TiO", "space_group": "P-62m", "property": "band gap", "method": {"name": "HSE06, without phonons or spin–orbit coupling", "program": "dft", "known_error": "In our tests HSE06 left no gap in two magnets that are measured to have one of about 1 eV or more."}, "notes": ["The calculation keeps the crystal's symmetry, so it could miss a gap that needs orbitals or charges to order, or atoms to pair.", "The remaining notes are on the crystal's structure and ground state.", "r²SCAN+U can choose the wrong magnetic order, or give one to a crystal that really has none.", "A U can give moments to a compound with one d electron that really has none, as it does the metal SrVO₃, and VO₂, whose ions really pair."], "caution": "The crystal's structure or ground state is in some doubt; see the notes after the results.", "structure": {"cell": {"a": 5.009, "c": 2.893}, "sites": [["Ti", "1a", 0, 0, 0], ["Ti", "2d", "1/3", "2/3", 0.5], ["O", "3f", 0.3917, 0, 0]], "relaxed_in": "r²SCAN+U (U = 1.4 eV on Ti)", "starting_structure": "a calculated one from the Materials Project"}, "values": {"band_gap_eV": 0.0, "sizes_of_the_largest_moments_within_atomic_spheres_μB": {"Ti": 0.3}}, "ground_state": {"method": "r²SCAN+U", "program": "dft", "energy_above_hull_meV_per_atom": 13, "band_gap_eV": 0.0, "magnetic_order": "antiferromagnetic"}, "notes_on_the_results": {"notes": ["The valence and conduction bands overlap, by at least 0.43 eV.", "The remaining notes are on the crystal's structure and ground state.", "The lowest calculated mixture of competing phases rests on the fitted energy of Ti, with which that metal's compounds are usually off by 0.1 eV for each of its atoms, and seldom by over 0.3. Alloys and other metal-rich compounds of Ti are left out in r²SCAN+U, and one of them might lower the mixture.", "The crystal comes out as a metal with its U, which suits insulators: a U favours moments, and an order of charges or orbitals that would open a gap can be missed."]}, "run_times": {"this_property": ["HSE06 single point with band energies, 2 runs (12 atoms, 135 k-points, bands at 5 k-points, spin-polarised): 4.5 to 4.9 min each on 16 vCPUs.", "PBEsol+U single point, 5 runs (12 atoms, 3×3×3 k-mesh, spin-polarised): 7 to 64 s each on 4 vCPUs (Intel Xeon), summing to 2.9 min.", "PBEsol+U search for the lowest filling of the orbitals (12 atoms, 3×3×3 k-mesh, spin-polarised, light settings): 71 s on 4 vCPUs (AMD EPYC).", "Together these used 2.8 vCPU-hours."]}}